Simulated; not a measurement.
{"formula": "CaMg14Si", "space_group": "Amm2", "property": "plasma frequency and Fermi velocity", "method": {"name": "r²SCAN", "program": "The DFT code and BoltzTraP2 26.3.1", "known_error": "In our tests on 28 metals, its plasma frequencies missed the measured ones by 13% in the median and were mostly too high, most of all in the magnets Fe and FeSn, at 1.7 and 2.6 times the measured."}, "notes": ["BoltzTraP2 interpolated the bands from 1799 irreducible k-points. The sums over the Fermi surface are at 300 K, without spin–orbit coupling. The plasma frequency is Drude's, unscreened. All electrons are taken to have one mean free path λ, which isn't calculated. Correlations that make electrons heavier are left out."], "caution": "The crystal's structure or ground state is in some doubt; see the notes after the results.", "values": {"plasma_frequency_eV": 4.3, "rms_fermi_velocity_1e5_m_per_s": 6.15, "resistivity_times_mean_free_path_1e-16_ohm_m2": 17.5, "lowest_plasma_frequency_eV": 3.99, "highest_plasma_frequency_eV": 4.54, "resistivity_times_mean_free_path_along_best_axis_1e-16_ohm_m2": 16.2, "resistivity_times_mean_free_path_along_worst_axis_1e-16_ohm_m2": 19.6}, "structure": {"cell": {"a": 10.306, "b": 6.22, "c": 11.346}, "sites": [["Ca", "2a", 0, 0, 0], ["Mg", "2b", 0.5, 0, 0.0115], ["Mg", "2b", 0.5, 0, 0.5077], ["Mg", "4c", 0.229, 0, 0.3556], ["Mg", "4c", 0.2602, 0, 0.8445], ["Mg", "4d", 0, 0.2415, 0.748], ["Mg", "4e", 0.5, 0.2447, 0.2606], ["Mg", "8f", 0.253, 0.2482, 0.5999], ["Si", "2a", 0, 0, 0.5258]], "relaxed_in": "r²SCAN", "starting_structure": "a calculated one from the Alexandria database"}, "ground_state": {"method": "r²SCAN", "program": "dft", "energy_above_hull_meV_per_atom": 107, "magnetic_order": "none"}, "notes_on_the_results": {"notes": ["The plasma frequency is 4.54 eV along c, 4.36 along b and 3.99 along a, with a root mean square of 4.30. On their own k-mesh, these sums have 0.43 states per eV and atom at the Fermi level.", "The resistivity times λ is 16.2 × 10⁻¹⁶ Ω m² along c, 17.0 along b and 19.6 along a, with a harmonic mean of 17.5.", "The remaining notes are on the crystal's structure and ground state.", "Learned potentials relaxed some other structures of this formula and put them higher, and DFT didn't calculate them, so one may still be lower."]}, "run_times": {"this_property": ["r²SCAN single point with band energies, 9 runs (16 atoms, 120 k-points): from 19 s (bands at 52 k-points) to 1.8 min (bands at 740 k-points) on 16 vCPUs, summing to 9.4 min.", "BoltzTraP2, band interpolation and Boltzmann transport, 5 runs (16 atoms, 9 bands): from 5 s (52 irreducible k-points) to 21 s (1,799 irreducible k-points) on 4 vCPUs (Intel Xeon), summing to 44 s.", "Together these used 2.5 vCPU-hours."]}}